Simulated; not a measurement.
{"material": "amorphous Ta₆₉Lu₃₁ oxide", "family": "amorphous high-κ oxides", "design": {"base": "Ta", "second": "Lu", "second_percent": 31, "third": null, "third_percent": 0, "fourth": null, "fourth_percent": 0, "nitrogen": 0}, "nominal_atomic_percent": {"Lu": 9.72, "O": 68.65, "Ta": 21.63}, "method": "One cell of this glass, which learned potentials quenched from the melt and DFT then relaxed. One cell's values scatter about the glass's. Springs kept the hot anions from pairing. So fast a quench leaves more disorder than a real glass has, and the composition may really crystallise or unmix. VASP then calculated the cells in r²SCAN+rVV10 at one k-point, without spin. A cell counts as relaxed if no force is over 0.15 eV/Å. A learned potential proposes how the ions follow a strain or a field, and directions in which it slides are pinned. That can leave one cell's modulus a fifth too high. The moduli are Voigt's averages, an upper bound. Neighbours are counted within 1.32 times the cation's usual distance to its three nearest anions, and their means are over the cations. The mean bond length averages each kind of bond's median. The formation energy is from the elements' crystals and molecules, whose runs had their own cutoff and k-meshes, with no correction. The electrons' responses are plain r²SCAN's. The spectrum is of independent electrons on a finer mesh, with the empty bands raised by HSE06's shift. Tauc's line is fitted where α is 30,000 to 200,000 per cm, and no gap is given where it ends well below the cells' lowest transitions. The index is at 633 nm, from ε∞ in a finite field, with that spectrum's dispersion.", "check_against_measurements": {"summary": "Against measurements on dense films and bulk glasses of oxides and oxynitrides, this method's mean error, and its root-mean-square error in a change, were: density 1% low and 5% (45 cases); Young's modulus 18% low and 21% (29 cases); index 1% high and 3% (34 cases); dielectric constant κ 3% low and 37% (76 cases); Tauc gap 13% low and 23% (31 cases, and 1 with no value). Over amorphous materials of all sorts, they were 1% high and 2% for 50 bond lengths, and 1% high and 13% for 53 coordination numbers. No formation energy or thermal conductivity was compared.", "properties": {"density": {"bar": "met", "least_change_taken_as_resolved": "12%"}, "Young's modulus": {"bar": "missed, with an error in a change of 21% (23% among films), against a bar of 11% and 64% for predicting no change", "least_change_taken_as_resolved": "26%"}, "refractive index": {"bar": "missed, with an error in a change of 4.1% among films, against a bar of 3.5% and 19% for predicting no change", "least_change_taken_as_resolved": "7%"}, "dielectric constant κ": {"bar": "missed, with an error in a change of 37% (45% among films), against a bar of 15% and 90% for predicting no change", "least_change_taken_as_resolved": "57%"}, "Tauc gap": {"bar": "missed, with an error in a change of 23%, against a bar of 9% and 39% for predicting no change", "least_change_taken_as_resolved": "26%"}, "mean bond length": {"bar": "missed, with an error in a change of 2.7% among films, against a bar of 2% and 22% for predicting no change", "least_change_taken_as_resolved": "4%"}, "mean coordination number": {"bar": "missed, with an error in a change of 13% (15% among films), against a bar of 10% and 69% for predicting no change", "least_change_taken_as_resolved": "17%"}}}, "atoms_in_the_cell": {"Lu": 10, "O": 70, "Ta": 22}, "density_g_per_cm3": 7.8, "youngs_modulus_gpa": 97.992, "mean_coordination": 5.812, "mean_bond_length_angstrom": 2.06, "formation_energy_ev_per_atom": -3.232, "bulk_modulus_gpa": 67.3, "shear_modulus_gpa": 38.968, "failures": [], "structure_from_the_learned_potential": {"cubic_cell_side_angstrom": 11.397, "positions_angstrom": {"Lu": [[9.863, 5.452, 7.997], [5.985, 10.207, 7.171], [7.006, 6.972, 7.538], [10.841, 0.669, 8.888], [6.365, 8.652, 3.93], [0.453, 5.736, 5.331], [4.713, 1.553, 8.957], [3.495, 10.282, 2.83], [6.249, 6.432, 1.195], [4.581, 3.183, 0.966]], "O": [[2.047, 0.277, 1.627], [8.904, 3.238, 11.11], [7.55, 8.288, 1.894], [3.74, 0.453, 4.204], [0.86, 1.669, 3.627], [9.893, 3.237, 3.746], [7.7, 11.354, 6.16], [2.803, 0.946, 7.889], [0.623, 2.537, 10.352], [6.476, 2.795, 8.394], [2.972, 9.156, 9.538], [8.537, 1.306, 2.67], [10.512, 9.054, 5.496], [5.502, 5.542, 7.936], [10.994, 4.908, 1.269], [6.015, 4.387, 11.114], [1.924, 4.57, 6.684], [1.796, 9.166, 1.736], [11.039, 8.659, 9.216], [7.049, 4.414, 4.059], [5.677, 1.571, 1.601], [3.293, 6.838, 7.297], [8.048, 4.851, 9.03], [6.329, 1.33, 4.214], [9.936, 5.76, 3.923], [11.161, 2.112, 1.268], [2.399, 2.98, 1.541], [0.879, 10.637, 8.136], [8.045, 2.828, 5.886], [5.367, 1.13, 6.728], [1.748, 7.328, 4.762], [0.364, 2.205, 7.646], [5.064, 7.667, 11.318], [1.752, 8.932, 6.765], [8.112, 5.49, 1.726], [5.978, 6.697, 3.354], [7.88, 10.877, 1.134], [10.21, 0.612, 4.822], [2.66, 2.335, 5.442], [10.386, 4.368, 6.208], [5.644, 10.458, 11.042], [3.435, 1.862, 10.822], [5.914, 8.552, 8.662], [9.915, 10.478, 7.404], [3.943, 9.678, 6.57], [4.538, 10.839, 8.762], [0.857, 11.388, 10.859], [10.322, 9.447, 0.37], [11.171, 7.001, 7.082], [8.006, 9.35, 10.324], [6.734, 8.525, 6.023], [10.833, 4.825, 9.808], [6.659, 1.671, 10.62], [4.918, 3.796, 5.703], [4.12, 8.708, 4.153], [10.714, 10.895, 2.409], [9.12, 1.903, 8.204], [10.155, 7.994, 2.515], [8.219, 5.721, 6.279], [8.374, 9.98, 3.804], [8.808, 7.322, 8.66], [3.599, 3.443, 8.205], [4.227, 3.109, 3.458], [1.488, 4.509, 3.852], [7.073, 0.073, 8.624], [5.668, 10.368, 2.763], [4.852, 4.994, 2.038], [4.276, 6.11, 5.216], [9.561, 6.932, 0.096], [9.302, 0.379, 10.362]], "Ta": [[10.368, 1.632, 3.019], [4.019, 5.075, 7.022], [8.841, 4.399, 5.066], [6.793, 0.511, 2.516], [7.61, 1.651, 7.27], [9.479, 8.237, 10.185], [4.735, 1.784, 5.048], [7.294, 3.544, 10.059], [1.75, 1.608, 0.239], [2.195, 2.915, 3.518], [2.038, 2.688, 7.212], [10.702, 3.698, 11.227], [0.555, 10.314, 1.085], [4.86, 9.061, 10.12], [5.307, 4.97, 3.928], [9.36, 10.582, 5.511], [7.551, 11.308, 10.511], [3.195, 7.906, 5.665], [9.755, 6.157, 2.016], [11.303, 8.911, 7.295], [2.77, 10.313, 8.012], [9.007, 9.423, 2.016]]}}, "structure_relaxed_by_dft": {"cubic_cell_side_angstrom": 11.34, "positions_angstrom": {"Lu": [[9.844, 5.451, 7.93], [5.985, 10.135, 7.192], [6.945, 6.868, 7.569], [10.759, 0.693, 8.908], [6.398, 8.538, 3.956], [0.435, 5.751, 5.23], [4.685, 1.562, 8.906], [3.543, 10.182, 2.752], [6.222, 6.345, 1.194], [4.628, 3.102, 0.895]], "O": [[2.049, 0.257, 1.594], [8.847, 3.296, 11.024], [7.626, 8.134, 1.959], [3.746, 0.352, 4.228], [0.89, 1.647, 3.584], [9.887, 3.239, 3.695], [7.664, 11.304, 6.179], [2.781, 0.923, 7.789], [0.608, 2.522, 10.246], [6.418, 2.855, 8.32], [2.917, 9.087, 9.502], [8.519, 1.326, 2.576], [10.426, 9.004, 5.484], [5.382, 5.484, 8.0], [10.93, 4.935, 1.256], [5.995, 4.457, 11.05], [1.875, 4.536, 6.62], [1.867, 9.068, 1.638], [11.024, 8.602, 9.203], [7.008, 4.277, 4.021], [5.601, 1.432, 1.641], [3.2, 6.802, 7.252], [7.963, 4.962, 8.954], [6.331, 1.289, 4.247], [9.844, 5.778, 3.894], [11.145, 2.138, 1.228], [2.427, 2.973, 1.495], [0.859, 10.574, 8.125], [8.075, 2.779, 5.849], [5.36, 1.109, 6.731], [1.73, 7.353, 4.67], [0.296, 2.128, 7.529], [4.996, 7.689, 0.025], [1.737, 8.942, 6.683], [8.065, 5.339, 1.726], [5.984, 6.591, 3.368], [7.841, 10.757, 1.147], [10.158, 0.63, 4.785], [2.65, 2.311, 5.383], [10.35, 4.356, 6.149], [5.587, 10.452, 11.033], [3.415, 1.846, 10.734], [5.861, 8.467, 8.686], [9.85, 10.448, 7.407], [3.961, 9.58, 6.554], [4.5, 10.768, 8.756], [0.833, 11.33, 10.781], [10.263, 9.411, 0.333], [11.165, 6.971, 7.036], [7.967, 9.401, 10.197], [6.76, 8.466, 6.048], [10.809, 4.854, 9.749], [6.531, 1.772, 10.607], [4.87, 3.76, 5.687], [4.154, 8.623, 4.112], [10.692, 10.829, 2.38], [9.021, 2.017, 8.286], [10.233, 7.978, 2.473], [8.137, 5.679, 6.216], [8.338, 9.985, 3.786], [8.804, 7.364, 8.541], [3.515, 3.403, 8.167], [4.24, 3.01, 3.443], [1.522, 4.519, 3.789], [7.01, 0.156, 8.636], [5.708, 10.241, 2.783], [4.803, 4.915, 2.033], [4.256, 6.073, 5.212], [9.384, 6.916, 0.079], [9.205, 0.495, 10.414]], "Ta": [[10.347, 1.621, 2.988], [3.939, 5.041, 7.0], [8.791, 4.372, 5.003], [6.796, 0.467, 2.569], [7.566, 1.673, 7.263], [9.415, 8.238, 10.115], [4.699, 1.724, 5.047], [7.25, 3.599, 9.966], [1.725, 1.613, 0.22], [2.215, 2.912, 3.469], [1.973, 2.653, 7.141], [10.649, 3.711, 11.156], [0.593, 10.222, 1.046], [4.791, 9.038, 10.113], [5.274, 4.886, 3.921], [9.303, 10.547, 5.498], [7.459, 11.314, 10.526], [3.186, 7.863, 5.615], [9.66, 6.156, 1.976], [11.242, 8.885, 7.276], [2.746, 10.252, 7.962], [9.03, 9.377, 2.019]]}}, "run_times": ["melt and quench on the learned potential PET-MAD-S 1.6 (with VASP's single points, to correct its pressure), 6 runs (102 atoms): 5,864 to 8,904 s each on 4 vCPUs (AMD EPYC, Intel Xeon).", "r²SCAN+rVV10 relaxation in VASP, 6 runs (102 atoms): 3,746 to 5,609 s each on 16 vCPUs (AMD EPYC).", "r²SCAN response to a field in VASP, 4 runs (102 atoms): 2,266 to 7,166 s each on 16 vCPUs (AMD EPYC, Intel Xeon).", "r²SCAN+rVV10 force constants in VASP, 4 runs (102 atoms): 1,150 to 1,362 s each on 16 vCPUs (AMD EPYC).", "r²SCAN+rVV10 elastic constants in VASP, 6 runs (102 atoms): 1,557 to 2,297 s each on 16 vCPUs (AMD EPYC, Intel Xeon).", "HSE06 levels in VASP, 4 runs (102 atoms): 448 to 818 s each on 16 vCPUs (AMD EPYC).", "r²SCAN optical spectrum in VASP, 4 runs (102 atoms): 943 to 2,125 s each on 16 vCPUs (AMD EPYC)."]}